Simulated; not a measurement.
{"formula": "V6CrMn", "space_group": "Amm2", "property": "orbital make-up of the electronic states", "method": {"name": "r²SCAN, with Löwdin's projections of the states", "program": "our DFT code", "known_error": "In our tests on 61 crystals, our DFT code and VASP agreed within 0.05 eV on a centre and 1 point on a share nine times in ten, but another choice of orbitals often changes a share by 10 to 60% of itself, and typically moves a centre by 0.1 eV, or by 0.3 for an early metal's d and 0.7 for a metal's p."}, "notes": ["Our DFT code projects the states on free atoms' orbitals, made orthogonal by Löwdin's method, and our own script averages over energy, so counts and shares are approximate.", "A shell's centre is the mean energy of the middle 80% of its filled states, over all its element's atoms, and its marks are the means around their 10% and 90% points. Its count includes its share of the bonds, so a formally empty shell has one too.", "Energies are from the Fermi level, and states are counted down to −12 eV, or −17 for V 3d and Cr 3d. A shell may have gaps between its marks, so its centre is a mean and needn't be a level. Weight in a distant band can pull a mark far out, and the centre too.", "Densities of states are of both spins, and are converged to about 5%, except beside narrow peaks and in dips. Those at the Fermi level are averaged over about 0.1 eV, so beside a steep edge they take in its tail.", "The rest of the states lies in shells that aren't named, such as most elements' outer s, or in no orbital, as between the atoms. Most metals' empty p shells aren't projected on, so their neighbours' counts and shares take in part of that weight.", "The remaining notes are on the crystal's structure and ground state.", "r²SCAN puts the magnetic metals Cr, Fe and Co too low in energy beside many of their compounds, so one that has been made can seem unstable, most of all where that element is among its competing phases.", "r²SCAN can give a metal moments that are too large, or that the real one lacks, and can choose the wrong order."], "values": {"filled_shells": {"V 3d": {"electrons_per_atom": 4.0, "centre_eV": -1.58, "lower_mark_eV": -3.2, "upper_mark_eV": -0.3}, "Cr 3d": {"electrons_per_atom": 5.2, "centre_eV": -1.64, "lower_mark_eV": -3.1, "upper_mark_eV": -0.5}, "Mn 3d": {"electrons_per_atom": 5.9, "centre_eV": -2.03, "lower_mark_eV": -3.2, "upper_mark_eV": -0.6}}, "states_at_the_fermi_level_per_eV_per_atom": 0.87, "mean_states_per_eV_per_atom_in_ranges_from_the_fermi_level": {"−1.5 to 0 eV": 1.54, "−0.3 to 0 eV": 1.15, "0 to 0.3 eV": 0.81, "0 to 1.5 eV": 0.79}, "shares_at_the_fermi_level_percent": {"V 3d": 71, "Cr 3d": 8, "Mn 3d": 6, "the rest": 15}, "states_at_the_fermi_level_per_eV_per_atom_of_its_element": {"V 3d": 0.82, "Cr 3d": 0.56, "Mn 3d": 0.45}}, "structure": {"cell": {"a": 4.175, "b": 5.946, "c": 8.347}, "sites": [["V", "2a", 0, 0, 0], ["V", "2b", 0.5, 0, 0.2304], ["V", "4d", 0, 0.2458, 0.7406], ["V", "4e", 0.5, 0.2448, 0.4893], ["Cr", "2a", 0, 0, 0.4893], ["Mn", "2b", 0.5, 0, 0.7401]], "relaxed_in": "r²SCAN", "starting_structure": "a calculated one from the Alexandria database"}, "ground_state": {"method": "r²SCAN", "program": "our DFT code", "energy_above_hull_meV_per_atom": 30, "magnetic_order": "ferrimagnetic"}, "notes_on_the_results": {"notes": ["Within 1.5 eV of the Fermi level the density of states, per eV and atom and averaged over about 0.1 eV, is highest (1.78) at −1.35 eV. Within 1.5 eV of the Fermi level it is lowest (0.50) at +0.95 eV."]}, "run_times": {"this_property": ["Our DFT code, r²SCAN single point with density of states (8 atoms, 576 k-points, 3,136-point k-mesh for the density of states, spin-polarised): 3.4 min on 16 vCPUs (Intel Xeon)."]}}